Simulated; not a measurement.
{"formula": "Cs2BaCeO4", "space_group": "P2/m", "property": "electric field gradients and quadrupole couplings", "method": {"name": "r²SCAN", "program": "dft", "known_error": "In our tests on 74 crystals, 83 quadrupole couplings of various elements lay typically 10% from the measured ones, and within 25% four times in five, though small ones can be far off."}, "notes": ["The gradients are for atoms at rest. Vzz is the tensor's principal value of largest size. A coupling is the size of eQVzz/h, for the isotope's tabulated quadrupole moment Q (Stone, IAEA, INDC(NDS)-0833, 2021). A site's number counts its element's sites in the structure's order.", "Spin–orbit coupling is left out, which can move the gradients at and beside Ce. In our tests it moved some heavy elements' by next to nothing, and Bi's in Bi₂Se₃ by over half.", "The remaining notes are on the crystal's structure and ground state.", "The gap in r²SCAN is typically 20 to 30% too narrow, by our tests."], "caution": "Some of these results are doubtful; see the notes after them.", "values": {"sites": {"Cs1": {"Vzz_1e21_V_per_m2": -16.3, "asymmetry": 0.19, "isotope": "133Cs", "quadrupole_coupling_size_MHz": 1.35, "highest_NQR_line_MHz": 0.288}, "Cs2": {"Vzz_1e21_V_per_m2": -27.3, "asymmetry": 0.48, "isotope": "133Cs", "quadrupole_coupling_size_MHz": 2.26, "highest_NQR_line_MHz": 0.473}, "Ba": {"Vzz_1e21_V_per_m2": 24.1, "asymmetry": 0.96, "isotope": "137Ba", "quadrupole_coupling_size_MHz": 138, "highest_NQR_line_MHz": 78.6}, "Ce": {"Vzz_1e21_V_per_m2": 24.5, "asymmetry": 0.43}, "O1": {"Vzz_1e21_V_per_m2": -1.73, "asymmetry": 0.99, "isotope": "17O", "quadrupole_coupling_size_MHz": 1.07, "highest_NQR_line_MHz": 0.284}, "O2": {"Vzz_1e21_V_per_m2": -2.22, "asymmetry": 0.02, "Vzz_axis": "at 87° to its shortest bond (to Ce)", "isotope": "17O", "quadrupole_coupling_size_MHz": 1.38, "highest_NQR_line_MHz": 0.413}}}, "structure": {"cell": {"a": 6.682, "b": 3.763, "c": 7.237, "beta": 108.98}, "sites": [["Cs", "1a", 0, 0, 0], ["Cs", "1e", 0.5, 0.5, 0], ["Ba", "1f", 0, 0.5, 0.5], ["Ce", "1g", 0.5, 0, 0.5], ["O", "2m", 0.282, 0, 0.6684], ["O", "2n", 0.3024, 0.5, 0.3256]], "relaxed_in": "r²SCAN", "starting_structure": "a calculated one from the Alexandria database"}, "ground_state": {"method": "r²SCAN", "program": "dft", "energy_above_hull_meV_per_atom": 21, "magnetic_order": "none"}, "notes_on_the_results": {"notes": ["By Löwdin's projections, O1's p orbital along the axis of Vzz holds 1.66 electrons, and the two across it 1.60 each on average; O2's p orbital along the axis of Vzz holds 1.67 electrons, and the two across it 1.61 each on average. These counts move charge from anions to cations, so they compare only between sites with like neighbours, and to about 0.03 electron. In our tests an imbalance of under 0.2 electron followed the gradient poorly.", "Where the asymmetry is near 1, Vzz's sign and axis say little.", "The remaining notes are on the crystal's structure and ground state.", "The crystal lies 21 meV per atom above another structure of this formula, one from our own calculations in space group C2/m."]}, "run_times": {"this_property": ["r²SCAN single point with electric field gradients (8 atoms, 240 k-points): 26 s on 4 vCPUs (Intel Xeon).", "r²SCAN single point (8 atoms, 240 k-points): 27 s on 4 vCPUs (Intel Xeon).", "Together these used 3.5 vCPU-minutes."]}}